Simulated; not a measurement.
{"layers_of": "cod", "formula": "C8H12", "series": "Only the coverage changes.", "abbreviations": {"cod": "1,5-cyclooctadiene, C8H12"}, "face": "IrSi(011)", "about": "Part of a network of reactions for the thermal atomic layer deposition of IrSi on itself. The slab was cut from the crystal at rev-vdW-DF2's lattice (a = 5.556, b = 3.295, c = 6.265 Å), and is 7.4 Å thick, with its lowest 50% of atoms held and Si outermost. In rev-vdW-DF2 it had the lowest surface energy, by only 1 to 3%, of 38 endings of 9 low-index faces that aren't polar, each in its smallest cell, at chemical potentials midway between those of the film's equilibria with its two neighbouring solids. In rev-vdW-DF2's tests of this slab with Cl, CO and an adatom, a finer k-mesh than the energies' moved an energy of adsorption by up to 0.03 eV (1.6%), and more held layers by 0.07 eV (4.1%), where the percentages are of those energies' mean size.", "method": "Plane-wave PAW DFT in our DFT code. rev-vdW-DF2 made the structures and vibrations, from starts that learned potentials proposed, and r²SCAN+rVV10, optB88-vdW and RPBE are single points on those structures. optB88-vdW is close kin to rev-vdW-DF2, so their agreement shows little. RPBE has no dispersion, so it binds large fragments too weakly, to the slab and to each other. A star marks what is adsorbed. Energies are electronic, with no zero-point energy unless they say so. PET-MAD ran with D3 dispersion. The slab is Ir48Si48, with its lowest 48 atoms held, in a cell of 1.57 nm² by 27.5 Å, with a dipole correction. Its k-mesh is 2×2 shifted for structures and 2×2 shifted for energies, which are extrapolated from a Gaussian smearing of 0.2 eV. Each energy had a search for lower electronic states. rev-vdW-DF2's also tested for a magnet, and the other methods have spin only where it found one. Each layer is the lowest that was found with every copy whole and touching the slab, and with no atom of the slab over about 1.8 Å from its site. It has to repeat with the cell, so an order that doesn't fit is missed. Copies may not come within bonding distance, of about 1.25 single bonds, except by metal, Si or B atoms, or as bare P. Nothing here tests a layer against breaking up, or against a compound of the film. The cell holds only a few copies, and some counts can't pack evenly in it. So where the binding jumps, and by how much, depends on the cell as well as on the ligand. ", "known_errors": ["Against 9 binding energies of H, O and small molecules on Ru, Rh and Ir, derived from measurements, the mean absolute error was 0.33 eV (29% of the mean size) in rev-vdW-DF2, 0.49 (43%) in r²SCAN+rVV10, 0.33 (29%) in optB88-vdW and 0.29 (25%) in RPBE. In rev-vdW-DF2, all of them were too strong. RPBE's error is mostly that of NH₃ and two alkanes, which it binds too weakly or not at all. In rev-vdW-DF2, 7 differences between them of over 0.2 eV (0.61 on average) were 25% off, and 100% had the right sign. So rev-vdW-DF2 missed our pass mark (0.2 eV and 25%, with differences under 50% off and 85% right in sign). Trends between faces are barely tested. No measured case had a halogen, a precursor or a large ligand, or was on Mo or a compound.", "Against the 7 densest layers seen in vacuum on Ru and Rh, the mean absolute error was 0.10 of a layer (17% of the mean size) in rev-vdW-DF2, 0.14 (23%) in r²SCAN+rVV10, 0.10 (17%) in optB88-vdW and 0.08 (14%) in RPBE. Ours end where one more molecule binds by under 30 kT, partly at assumed temperatures, and Cl's and Br's were 56% and 31% too dense in rev-vdW-DF2, though slow sticking may limit the measured ones. Against 2 measured falls of binding with coverage on Ru, the mean absolute error was 0.18 eV (41% of the mean size) in rev-vdW-DF2, 0.15 (34%) in r²SCAN+rVV10, 0.18 (40%) in optB88-vdW and 0.07 (16%) in RPBE. So rev-vdW-DF2 met our pass mark (20% in the layers, and 0.2 eV and 50% in the falls). No measured case was of a large ligand, or on Mo or a compound.", "For 42 random fragments and faces, a search twice as long from another seed differed by 0.010 eV a copy on average over 216 counts (4% of their mean change with coverage), and 0.24 at worst, where no atom of the slab had moved by over 0.8 Å. Where one had, it was 0.037 eV a copy on average over 69 counts (11% of their mean change with coverage), and 0.23 at worst.", "In 54 random cases with no spin in the narrower cells, VASP's r²SCAN+rVV10 gave the changes in a copy's mean energy with coverage within 0.011 eV of this program's on average (2.4% of their mean size), and 0.05 eV at worst."], "search": "At each count the learned potential PET-MAD began 48 to 96 relaxations, of ordered and random arrangements and of changes to the lowest. Another learned potential also ranked the lowest, with short anneals. DFT relaxed up to 4 of each count, and a lower one may exist.", "reaction": "cod(g) → cod*", "how_to_read": "A further copy's energy is the mean for those added since the row before. Structures have z from the clean slab's highest atom, and leave out H. Distances between copies leave out H.", "clean_face_in_rev-vdW-DF2": {"sides_Å": [[13.18, 0.0], [-5.57, 11.94]], "repeats_of_its_smallest_cell": 4, "work_function_eV": 4.95, "highest_atoms_Å": "Si 3.93 8.14 -1.54; Si -0.75 11.13 -1.54; Si 8.62 5.16 -1.54; Si 0.13 2.17 -1.54; Si 5.28 11.49 -1.54; Si 6.16 2.53 -1.54; Si -3.21 8.50 -1.54; Si 1.47 5.52 -1.54; Ir 6.87 0.32 -0.82; Ir 2.18 3.30 -0.82; Ir 5.99 9.27 -0.82; Ir -2.50 6.29 -0.82; Ir 1.63 7.85 -0.82; Ir -3.06 10.84 -0.82; Ir 6.31 4.87 -0.82; Ir 11.00 1.88 -0.82; Ir 7.51 11.87 -0.60; Ir 8.39 2.92 -0.60; Ir -0.98 8.88 -0.60; Ir 3.71 5.90 -0.60; Ir 3.34 10.33 -0.60; Ir 4.22 1.38 -0.60; Ir 8.02 7.35 -0.60; Ir -0.47 4.36 -0.60; Si 1.00 10.04 0.00; Si 1.89 1.09 0.00; Si 5.69 7.06 0.00; Si 10.38 4.07 0.00; Si 9.12 0.68 0.00; Si 4.43 3.66 0.00; Si 8.24 9.63 0.00; Si -0.25 6.65 0.00"}, "layers": [{"copies": 1, "per_nm²": 0.6, "each_further_copy_eV": {"rev-vdW-DF2": -1.87, "r²SCAN+rVV10": -2.36, "optB88-vdW": -1.67, "RPBE": -0.03, "range": "2.33 eV, 157% of their mean size (0.69 eV without RPBE)", "signs": "too near zero to tell"}, "in_rev-vdW-DF2": {"copies_by_their_bonds": {"C to 1 Ir (×2); C to 1 Si (×2)": 1}, "bonds_to_the_slab_Å": {"C–Ir": "2.25 to 2.26", "C–Si": "1.88"}, "mean_bader_charge_e": -1.29, "work_function_eV": 4.47, "largest_move_of_a_slab_atom_Å": 0.24, "structure_Å": "C 5.48 9.00 1.51; C 5.39 7.51 1.90; C 6.35 6.91 2.93; C 7.79 6.61 2.46; C 8.52 7.56 1.52; C 8.58 9.05 1.84; C 7.65 9.68 2.89; C 6.20 9.96 2.46"}}, {"copies": 2, "per_nm²": 1.3, "each_further_copy_eV": {"rev-vdW-DF2": -1.86, "r²SCAN+rVV10": -2.25, "optB88-vdW": -1.75, "RPBE": 0.09, "range": "2.34 eV, 157% of their mean size (0.50 eV without RPBE)", "signs": "differ, but only by RPBE's"}, "mean_of_all_copies_eV": {"rev-vdW-DF2": -1.87, "r²SCAN+rVV10": -2.31, "optB88-vdW": -1.71, "RPBE": 0.03}, "in_rev-vdW-DF2": {"copies_by_their_bonds": {"C to 1 Ir (×2); C to 1 Si (×2)": 2}, "bonds_to_the_slab_Å": {"C–Ir": "2.24 to 2.25", "C–Si": "1.88"}, "to_the_nearest_other_copy_Å": "4.10", "mean_bader_charge_e": -1.34, "work_function_eV": 4.15, "largest_move_of_a_slab_atom_Å": 0.31, "structure_Å": "C 3.81 10.52 1.52; C 3.84 12.01 1.86; C 2.89 12.60 2.90; C 1.44 12.87 2.45; C 0.74 11.90 1.49; C 0.68 10.40 1.88; C 1.65 9.82 2.91; C 3.10 9.55 2.45; C -3.06 5.93 1.49; C -3.12 4.43 1.88; C -2.15 3.85 2.91; C -0.71 3.58 2.45; C 0.01 4.55 1.52; C 0.04 6.04 1.86; C -0.92 6.63 2.90; C -2.37 6.90 2.45"}}, {"copies": 3, "per_nm²": 1.9, "each_further_copy_eV": {"rev-vdW-DF2": -1.71, "r²SCAN+rVV10": -1.88, "optB88-vdW": -1.84, "RPBE": -0.35, "range": "1.53 eV, 106% of their mean size (0.17 eV without RPBE)", "signs": "agree"}, "mean_of_all_copies_eV": {"rev-vdW-DF2": -1.81, "r²SCAN+rVV10": -2.17, "optB88-vdW": -1.75, "RPBE": -0.1}, "in_rev-vdW-DF2": {"copies_by_their_bonds": {"C to 1 Ir (×2); C to 1 Si (×2)": 2, "C to 1 Si (×2)": 1}, "bonds_to_the_slab_Å": {"C–Ir": "2.23 to 2.25", "C–Si": "1.88 to 1.97"}, "to_the_nearest_other_copy_Å": "3.82 to 4.09", "mean_bader_charge_e": -1.29, "work_function_eV": 4.16, "largest_move_of_a_slab_atom_Å": 0.48, "structure_Å": "C 3.80 10.50 1.51; C 3.83 12.00 1.84; C 2.88 12.59 2.89; C 1.44 12.87 2.44; C 0.74 11.91 1.47; C 0.67 10.41 1.86; C 1.63 9.82 2.89; C 3.08 9.53 2.43; C -3.05 5.93 1.48; C -3.14 4.43 1.87; C -2.17 3.85 2.90; C -0.72 3.57 2.45; C -0.02 4.53 1.49; C 0.03 6.02 1.83; C -0.91 6.62 2.88; C -2.36 6.89 2.45; C 5.00 6.35 4.95; C 3.85 5.67 4.92; C 3.69 4.27 4.38; C 3.53 4.17 2.85; C 4.78 4.45 1.99; C 5.22 5.96 1.98; C 6.43 6.27 2.88; C 6.28 5.85 4.36"}}, {"copies": 4, "per_nm²": 2.5, "each_further_copy_eV": {"rev-vdW-DF2": -1.61, "r²SCAN+rVV10": -1.74, "optB88-vdW": -1.8, "RPBE": -0.05, "range": "1.75 eV, 135% of their mean size (0.19 eV without RPBE)", "signs": "agree"}, "mean_of_all_copies_eV": {"rev-vdW-DF2": -1.76, "r²SCAN+rVV10": -2.06, "optB88-vdW": -1.77, "RPBE": -0.09}, "in_rev-vdW-DF2": {"copies_by_their_bonds": {"C to 1 Si (×2)": 2, "C to 1 Ir (×2); C to 1 Si (×2)": 2}, "bonds_to_the_slab_Å": {"C–Ir": "2.23 to 2.24", "C–Si": "1.88 to 1.97"}, "to_the_nearest_other_copy_Å": "3.75", "mean_bader_charge_e": -1.27, "work_function_eV": 4.17, "largest_move_of_a_slab_atom_Å": 0.49, "structure_Å": "C -0.71 5.80 4.98; C -0.74 4.46 4.95; C -1.86 3.62 4.39; C -1.85 3.44 2.85; C -2.23 4.68 2.02; C -1.09 5.78 2.01; C -1.44 6.99 2.88; C -1.76 6.67 4.36; C -3.15 10.18 1.46; C -4.47 9.48 1.84; C -5.41 10.10 2.88; C -6.28 11.29 2.43; C -5.71 12.34 1.48; C -4.37 13.01 1.82; C -3.44 12.41 2.87; C -2.57 11.21 2.43; C 3.09 11.77 4.98; C 3.06 10.43 4.95; C 1.94 9.59 4.39; C 1.95 9.41 2.85; C 1.58 10.65 2.02; C 2.71 11.75 2.01; C 2.36 12.96 2.88; C 2.04 12.64 4.36; C 6.22 4.21 1.46; C 4.90 3.51 1.84; C 3.96 4.13 2.88; C 3.09 5.32 2.43; C 3.66 6.37 1.48; C 5.00 7.04 1.82; C 5.93 6.44 2.87; C 6.80 5.24 2.43"}}, {"copies": 5, "per_nm²": 3.2, "each_further_copy_eV": {"rev-vdW-DF2": 0.36, "r²SCAN+rVV10": 0.21, "optB88-vdW": 0.11, "RPBE": 2.59, "range": "2.48 eV, 303% of their mean size (0.25 eV without RPBE)", "signs": "agree"}, "mean_of_all_copies_eV": {"rev-vdW-DF2": -1.34, "r²SCAN+rVV10": -1.61, "optB88-vdW": -1.39, "RPBE": 0.45}, "in_rev-vdW-DF2": {"copies_by_their_bonds": {"C to 1 Ir; C to 1 Si": 4, "C to 1 Si (×2)": 1}, "bonds_to_the_slab_Å": {"C–Ir": "2.19 to 2.25", "C–Si": "1.89 to 2.00"}, "to_the_nearest_other_copy_Å": "3.31 to 3.47", "mean_bader_charge_e": -0.77, "work_function_eV": 4.33, "largest_move_of_a_slab_atom_Å": 0.46, "structure_Å": "C 4.67 1.27 4.65; C 5.72 2.11 4.64; C 6.75 2.16 3.55; C 6.32 3.10 2.40; C 4.94 2.76 1.82; C 4.79 1.30 1.41; C 3.85 0.49 2.29; C 4.45 0.15 3.67; C 7.90 7.28 4.67; C 8.13 8.59 4.84; C 9.27 9.31 4.19; C 9.02 9.82 2.76; C 8.18 8.94 1.84; C 8.65 7.53 1.46; C 8.27 6.32 2.30; C 8.70 6.36 3.80; C 11.22 1.11 1.37; C 9.81 0.79 1.91; C 9.80 -0.26 3.02; C 10.77 0.07 4.18; C 10.48 1.40 4.82; C 10.72 2.63 4.34; C 11.40 3.09 3.08; C 12.11 2.06 2.20; C 0.20 9.41 5.10; C -0.79 8.50 5.17; C -0.79 7.16 4.50; C -1.06 7.13 2.97; C 0.07 7.53 2.01; C 0.36 9.07 1.94; C 1.49 9.57 2.86; C 1.46 9.16 4.34; C 3.60 4.94 4.42; C 4.55 5.83 4.76; C 4.46 7.28 4.38; C 5.00 7.60 2.96; C 4.80 6.55 1.88; C 3.37 6.26 1.41; C 2.52 5.19 2.11; C 2.37 5.29 3.65"}}, {"copies": 6, "per_nm²": 3.8, "each_further_copy_eV": {"rev-vdW-DF2": 0.41, "r²SCAN+rVV10": 0.12, "optB88-vdW": 0.24, "RPBE": 3.53, "range": "3.41 eV, 317% of their mean size (0.29 eV without RPBE)", "signs": "agree"}, "mean_of_all_copies_eV": {"rev-vdW-DF2": -1.05, "r²SCAN+rVV10": -1.32, "optB88-vdW": -1.12, "RPBE": 0.96}, "in_rev-vdW-DF2": {"copies_by_their_bonds": {"C to 1 Ir; C to 1 Si": 4, "C to 1 Si (×2)": 2}, "bonds_to_the_slab_Å": {"C–Ir": "2.17 to 2.24", "C–Si": "1.89 to 2.02"}, "to_the_nearest_other_copy_Å": "3.15 to 3.37", "mean_bader_charge_e": -0.83, "work_function_eV": 4.3, "largest_move_of_a_slab_atom_Å": 0.55, "structure_Å": "C -0.45 4.60 4.62; C -0.15 5.90 4.76; C 0.84 6.75 4.01; C 1.24 6.29 2.61; C 0.08 5.75 1.75; C 0.24 4.31 1.31; C -0.33 3.33 2.32; C 0.22 3.56 3.76; C 3.26 10.38 4.55; C 3.56 11.67 4.76; C 4.64 12.50 4.12; C 5.00 12.20 2.64; C 3.85 11.68 1.76; C 4.03 10.25 1.29; C 3.50 9.20 2.25; C 4.02 9.41 3.70; C -1.03 9.15 4.82; C -0.40 10.33 4.86; C -0.63 11.37 3.82; C 0.26 11.29 2.58; C 0.20 9.95 1.86; C -1.19 9.49 1.44; C -1.78 8.41 2.34; C -2.10 8.76 3.82; C -4.52 10.17 5.26; C -3.82 11.31 5.30; C -4.22 12.54 4.54; C -3.78 12.65 3.05; C -4.57 11.91 1.97; C -4.58 10.35 1.98; C -5.49 9.54 2.95; C -5.73 9.99 4.41; C 8.37 3.13 4.84; C 9.06 4.29 4.89; C 8.85 5.37 3.88; C 9.71 5.26 2.61; C 9.60 3.94 1.87; C 8.20 3.50 1.46; C 7.62 2.42 2.37; C 7.29 2.82 3.84; C 4.25 6.09 5.09; C 3.51 4.98 5.04; C 3.97 3.68 4.46; C 3.90 3.55 2.92; C 4.83 4.33 1.96; C 4.87 5.89 1.99; C 5.75 6.58 3.04; C 5.64 6.18 4.53"}}, {"copies": 7, "per_nm²": 4.4, "each_further_copy_eV": {"rev-vdW-DF2": 6.1, "r²SCAN+rVV10": 5.61, "optB88-vdW": 6.44, "RPBE": 10.25, "range": "4.64 eV, 65% of their mean size (0.83 eV without RPBE)", "signs": "agree"}, "mean_of_all_copies_eV": {"rev-vdW-DF2": -0.03, "r²SCAN+rVV10": -0.33, "optB88-vdW": -0.04, "RPBE": 2.29}, "in_rev-vdW-DF2": {"copies_by_their_bonds": {"C to 1 Ir; C to 1 Si": 5, "C to 1 Ir and 1 Si; C to 1 Si": 2}, "bonds_to_the_slab_Å": {"C–Ir": "2.14 to 2.29", "C–Si": "1.85 to 2.36"}, "to_the_nearest_other_copy_Å": "2.83 to 3.09", "mean_bader_charge_e": -0.7, "work_function_eV": 4.06, "largest_move_of_a_slab_atom_Å": 0.43, "structure_Å": "C -0.91 9.45 4.90; C 0.39 9.70 5.08; C 1.54 9.90 4.15; C 1.34 10.41 2.73; C 0.65 9.50 1.72; C -0.83 9.57 1.38; C -1.83 8.94 2.30; C -1.91 9.38 3.78; C 4.02 6.77 4.88; C 4.75 7.88 4.81; C 4.76 8.92 3.73; C 4.30 8.57 2.31; C 4.66 7.17 1.76; C 3.37 6.40 1.46; C 3.08 5.54 2.69; C 2.88 6.40 3.98; C -1.46 -0.34 4.69; C -0.24 -0.20 5.22; C 1.04 0.23 4.59; C 0.98 0.97 3.25; C 0.92 0.29 1.88; C -0.48 0.22 1.29; C -1.56 -0.57 1.99; C -2.03 0.00 3.34; C 8.91 1.15 4.82; C 9.81 2.01 5.28; C 10.02 3.42 4.83; C 9.64 3.94 3.41; C 9.82 3.23 2.03; C 8.48 2.68 1.55; C 8.19 1.36 2.25; C 7.90 1.47 3.77; C 5.51 2.56 5.32; C 5.11 1.30 5.13; C 3.99 0.96 4.20; C 4.14 0.46 2.73; C 4.66 1.42 1.65; C 4.36 2.88 1.97; C 5.37 3.52 2.94; C 5.00 3.67 4.45; C 0.17 5.08 5.23; C 0.26 3.86 4.68; C -0.53 3.55 3.45; C 0.19 3.45 2.11; C 0.12 4.71 1.29; C -0.64 5.90 1.85; C -0.05 6.54 3.11; C -0.57 6.20 4.54; C 8.89 7.66 5.08; C 8.61 6.44 4.63; C 7.54 6.19 3.62; C 7.90 6.06 2.13; C 8.40 7.33 1.44; C 7.79 8.64 1.91; C 8.24 9.37 3.18; C 8.14 8.86 4.64"}}, {"copies": 8, "per_nm²": 5.1, "each_further_copy_eV": {"rev-vdW-DF2": 12.75, "r²SCAN+rVV10": 12.62, "optB88-vdW": 13.11, "RPBE": 17.34, "range": "4.72 eV, 34% of their mean size (0.49 eV without RPBE)", "signs": "agree"}, "mean_of_all_copies_eV": {"rev-vdW-DF2": 1.57, "r²SCAN+rVV10": 1.29, "optB88-vdW": 1.61, "RPBE": 4.17}, "in_rev-vdW-DF2": {"copies_by_their_bonds": {"C to 1 Ir; C to 1 Si": 6, "C to 1 Ir and 1 Si; C to 1 Si": 2}, "bonds_to_the_slab_Å": {"C–Ir": "2.15 to 2.40", "C–Si": "1.87 to 2.42"}, "to_the_nearest_other_copy_Å": "2.75 to 2.82", "mean_bader_charge_e": -0.69, "work_function_eV": 4.0, "largest_move_of_a_slab_atom_Å": 0.5, "structure_Å": "C -1.77 8.05 4.91; C -0.74 8.83 5.21; C -0.44 10.05 4.40; C 0.33 10.24 3.08; C 0.03 9.51 1.78; C -1.38 9.09 1.39; C -1.76 7.92 2.30; C -2.47 8.27 3.62; C 4.26 5.51 5.40; C 5.05 6.57 5.55; C 5.12 7.74 4.64; C 5.40 7.71 3.12; C 5.01 6.71 1.98; C 3.66 6.04 1.77; C 3.53 4.97 2.81; C 3.24 5.25 4.33; C -1.34 -0.20 4.76; C -0.12 -0.23 5.32; C 1.17 0.14 4.65; C 1.21 0.88 3.28; C 0.97 0.27 1.86; C -0.45 0.22 1.27; C -1.56 -0.36 2.12; C -1.53 0.43 3.43; C 9.75 2.19 5.05; C 10.61 3.17 5.33; C 10.40 4.54 4.81; C 10.31 4.90 3.28; C 10.15 3.87 2.10; C 8.78 3.25 1.78; C 8.67 2.06 2.65; C 8.57 2.40 4.17; C 5.78 2.12 5.19; C 5.12 0.98 5.01; C 4.06 0.85 3.95; C 4.06 0.38 2.44; C 4.84 1.17 1.41; C 4.69 2.62 1.80; C 5.81 3.06 2.74; C 5.56 3.25 4.26; C 2.41 10.16 5.44; C 2.51 8.93 4.93; C 2.45 8.40 3.51; C 2.88 8.76 2.04; C 3.35 10.02 1.36; C 2.91 11.32 1.94; C 3.41 11.33 3.41; C 2.51 11.41 4.66; C 0.54 4.89 5.17; C 0.43 3.65 4.71; C -0.26 3.46 3.39; C 0.50 3.24 2.07; C 0.43 4.37 1.06; C -0.19 5.61 1.63; C 0.67 6.03 2.82; C 0.21 6.07 4.29; C 8.15 7.63 5.18; C 7.91 6.39 4.75; C 7.54 5.80 3.44; C 7.94 6.15 1.99; C 8.29 7.49 1.36; C 7.72 8.81 1.78; C 8.17 9.47 3.07; C 8.14 8.97 4.54"}}], "denser_layers": "The search stopped once further copies bound over 3.5 eV more weakly than a lone one on PET-MAD. Beyond 6 in the cell further copies are unbound against cod(g) in every method, so those rows are forced packings. A real layer may saturate well before that.", "lower_structures": ["In rev-vdW-DF2, with 8 in the cell, a start in which a copy rose out of contact with the slab ended 12.70 eV a cell lower, so that layer is at best metastable."], "whether_the_methods_agree_on_further_copies": {"margin_eV": 0.05, "on_each_member's_sign": {"agree": 6, "disagree": 1, "too_close_to_tell": 1}, "on_each_pair's_order": {"agree": 21, "disagree": 6, "too_close_to_tell": 1}}, "run_times": ["a search for a fragment's layers with the learned potential PET-MAD (256 atoms): 8,380 s on 16 vCPUs (AMD EPYC).", "anneals by molecular dynamics, and relaxations with a learned potential, and not DFT, 8 runs (116 to 256 atoms): 133 to 158 s each on one shared H100.", "relaxations with a learned potential, and not DFT, 8 runs (116 to 256 atoms): 1 to 4 s each on one shared H100.", "rev-vdW-DF2 relaxation of a slab in our DFT code, 26 runs (96 to 256 atoms): 55 to 3,312 s each on 16 vCPUs (AMD EPYC).", "rev-vdW-DF2 single point on a slab in our DFT code, with a search for lower electronic states, 10 runs (96 to 256 atoms): 26 to 689 s each on 16 vCPUs (AMD EPYC).", "r²SCAN+rVV10 single point on a slab in our DFT code, with a search for lower electronic states, 9 runs (96 to 256 atoms): 161 to 309 s each on 16 vCPUs (AMD EPYC, Intel Xeon).", "optB88-vdW single point on a slab in our DFT code, with a search for lower electronic states, 9 runs (96 to 256 atoms): 31 to 88 s each on 16 vCPUs (AMD EPYC, Intel Xeon).", "RPBE single point on a slab in our DFT code, with a search for lower electronic states, 9 runs (96 to 256 atoms): 26 to 81 s each on 16 vCPUs (AMD EPYC)."]}